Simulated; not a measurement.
{"formula": "Bi2CuO4", "space_group": "I4/mmm", "property": "magnetic ground state among collinear orders", "method": {"name": "r²SCAN", "program": "dft", "known_error": "On insulators without a U in our tests, it told rightly whether a magnet has a net moment or is an antiferromagnet in 124 of 135, missed measured ordered moments by 0.4 μB on average, and gave an order to 9 of 22 that really have none. Its competing phases and elements may have used any of our builds. Put on one zero, their energies agreed within 0.13 meV per atom in nine of ten, but about one magnetic run in fifty ended in another state."}, "notes": ["The moments are spins alone, and a site's is that within a sphere whose radius is about 0.4 of its atom's shortest bond.", "The values with spin–orbit coupling rest on a further run, with no atom moved and the spins started along c. All the others leave it out.", "r²SCAN binds monovalent Cu in oxides too weakly against divalent Cu and the metal, by about 0.1 eV for each Cu atom in our test against measurement. So it makes Cu₂O unstable against CuO and Cu, though the real one is stable."], "caution": "Some of these results are doubtful; see the notes after them.", "values": {"magnetic_order": "antiferromagnetic", "kind_of_order_is_decided_in_this_method": true, "net_moment_μB_per_formula_unit": 0.0, "site_moments_μB": {"Cu": [0.48, -0.48]}, "with_spin_orbit": {"sizes_of_spin_moments_μB": {"Cu": 0.49}}, "without_it_on_the_same_k_points": {"sizes_of_spin_moments_μB": {"Cu": 0.49}}, "list_of_orders": [{"order": "the ground state's order (spins opposed in all of the Cu–Cu pairs at 3.92 Å)", "energy_meV_per_magnetic_atom": -39}, {"order": "no moments", "energy_meV_per_magnetic_atom": 0}]}, "structure": {"cell": {"a": 3.925, "c": 12.461}, "sites": [["Bi", "4e", 0, 0, 0.3517], ["Cu", "2a", 0, 0, 0], ["O", "4c", 0, 0.5, 0], ["O", "4d", 0, 0.5, 0.25]], "relaxed_in": "r²SCAN", "starting_structure": "a calculated one from the Alexandria database"}, "ground_state": {"method": "r²SCAN", "program": "dft", "energy_above_hull_meV_per_atom": 115}, "notes_on_the_results": {"notes": ["By their coarse meshes of k-points, the list's energies can be several meV off.", "The crystal lies 115 meV per atom above another structure of this formula, a measured one (COD 1006031) in space group P4/ncc.", "Spins are opposed in all of the Cu–Cu pairs at 3.92 Å and in none at 5.55 Å. The spins form alternating (110) layers, 2.8 Å apart. The pairs that O bridges at over 140° are Cu–O–Cu at 3.92 Å (180°), all opposed.", "This is the lowest state found from seven collinear starts. The list's distances and energies, per Cu, are from rougher runs with fewer k-points, on the structure relaxed from parallel spins. With the two compared states relaxed and with the full k-points, this state lies 43 meV per Cu below the state without moments. In the list, the state at 0 is a metal.", "Without a U, the gap in r²SCAN of a compound with moments on an open d shell can be several times too narrow."]}}